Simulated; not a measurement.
{"formula": "Na2Pb3S4", "space_group": "C2/m", "property": "spin–orbit splittings at the band edges", "method": {"name": "r²SCAN with spin–orbit coupling", "program": "dft", "known_error": "In our tests on 11 semiconductors with no atom heavier than tellurium, r²SCAN's split-off energies were typically 5% under the measured ones (in Carrier and Wei, arXiv:cond-mat/0403409), while its gaps are usually too narrow, and its spin splittings have had only one test against measurement (Sakano et al., arXiv:1205.3005)."}, "notes": ["The bands, and so the gap, were made self-consistent with spin–orbit coupling, with no atom moved.", "The crystal has an inversion, which with time reversal keeps every level twofold, so no band's spins are split.", "Coordinates of k are in the reciprocal axes of the conventional cell.", "The remaining notes are on the crystal's structure and ground state.", "Without spin–orbit coupling, the gap in r²SCAN+rVV10 of a compound of Pb, Bi or Po can be far wider than the real one, as it is in PbTe and Bi₂Te₃.", "With spin–orbit coupling a gap in r²SCAN+rVV10 is usually too narrow, so it needn't be nearer the real one than the gap without."], "values": {"r²SCAN_gap_without_the_coupling_eV": 1.66, "r²SCAN_gap_with_the_coupling_eV": 1.45, "valence_top_at": "near k = (0.96, 0, −0.35)", "conduction_bottom_at": "zone-boundary point k = (0, 0, 0.5)", "valence_spin_splitting_meV": 0, "valence_spin_splitting_coefficient_α_eV_Å": 0, "conduction_spin_splitting_meV": 0, "conduction_spin_splitting_coefficient_α_eV_Å": 0}, "structure": {"cell": {"a": 13.83, "b": 4.224, "c": 10.797, "beta": 129.23}, "sites": [["Na", "4i", 0.3655, 0, 0.6401], ["Pb", "2a", 0, 0, 0], ["Pb", "4i", 0.175, 0, 0.7804], ["S", "4i", 0.245, 0, 0.3205], ["S", "4i", 0.395, 0, 0.0795]], "relaxed_in": "r²SCAN+rVV10", "starting_structure": "a calculated one from the Alexandria database"}, "ground_state": {"method": "r²SCAN+rVV10", "program": "dft", "energy_above_hull_meV_per_atom": 40, "magnetic_order": "none"}, "notes_on_the_results": {"notes": ["Without the coupling, neither edge is a threefold level that lies clear of the other bands, so no split-off energy is given."]}, "run_times": {"this_property": ["r²SCAN single point, 2 runs (9 atoms): 11 s (48 k-points) and 13 s (180 k-points) on 4 vCPUs (Intel Xeon).", "r²SCAN single point with band energies (9 atoms, 48 k-points, bands at 99 k-points): 6 s on 16 vCPUs (Intel Xeon).", "r²SCAN single point with band energies, 2 runs (9 atoms, 48 k-points): 11 s (bands at 20 k-points) and 25 s (bands at 89 k-points) on 4 vCPUs (Intel Xeon).", "r²SCAN+SOC single point with band energies (9 atoms, 48 k-points, with a search for the band edges over many further k-points): 9 s on 16 vCPUs (Intel Xeon).", "Together these used 8.0 vCPU-minutes."]}}